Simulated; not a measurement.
{"formula": "Pr2Zn5Pb", "space_group": "Cmcm", "property": "relaxed structure and formation energy", "method": {"name": "r²SCAN", "program": "our DFT code", "known_error": "On compounds of trivalent lanthanides with 4f in the core in our tests, it missed measured volumes by 1.5% and five formation enthalpies by 0.1 eV per atom on average. Its competing phases and elements may have used one too. Put on one zero, their energies agreed within 0.13 meV per atom in nine of ten, but about one magnetic run in fifty ended in another state."}, "notes": ["A learned potential took the relaxation's first steps, and DFT finished it. No distortion of lower symmetry was looked for, except any that an order of spins or orbitals brings, so the crystal may be unstable against one.", "The values with spin–orbit coupling rest on a further run, with no atom moved. All the others leave it out. The coupling's change in the states at the Fermi level is from a coarse mesh of k-points, which in our tests left it up to 0.06 per eV per atom off.", "The hull is built from a list of measured and predicted phases of these elements, in the same method. Most of those were relaxed by a learned potential and then loosely by DFT, which in a few left the potential's cell as it was.", "The states at the Fermi level are averaged over about 0.1 eV.", "A label such as Pr1 counts that element's sites, in the structure's order.", "The formation energy is relative to double hcp Pr, hcp Zn and fcc Pb.", "Our list of phases has no other structure of this formula, so none was compared.", "Pr is calculated as trivalent, with its 4f electrons held in the core, so their moment and levels are left out. Its PAW file is pslibrary's, regenerated with an added f projector that was set by agreement with VASP.", "Holding 4f in the core leaves false steps in formation energy from one lanthanide to the next. The energy above the hull mostly cancels these steps. A frozen 4f shell overstates the lanthanides' contraction. In our r²SCAN tests against measured cells, insulators' volumes were typically 2% too large with Pr or Nd and 1 to 2% too small with Dy to Tm, against 0.5% too large with Y, La or Lu.", "Its values with spin–orbit coupling are our DFT code's without it, plus the changes that VASP finds in r²SCAN, since our DFT code can't add it with our PAW files that hold 4f electrons in the core."], "structure": {"cell": {"a": 4.468, "b": 16.715, "c": 9.11}, "sites": [["Pr", "4a", 0, 0, 0], ["Pr", "4c", 0, 0.2053, 0.25], ["Zn", "4c", 0, 0.3917, 0.25], ["Zn", "8f", 0, 0.1852, 0.6099], ["Zn", "8f", 0, 0.341, 0.5129], ["Pb", "4c", 0, 0.5542, 0.25]], "relaxed_in": "r²SCAN", "before_relaxation": {"source": "a measured one from the Crystallography Open Database", "space_group": "Cmcm", "cell": {"a": 4.464, "b": 16.632, "c": 9.124}, "sites": [["Pr", "4a", 0, 0, 0], ["Pr", "4c", 0, 0.2037, 0.25], ["Zn", "4c", 0, 0.3922, 0.25], ["Zn", "8f", 0, 0.1853, 0.609], ["Zn", "8f", 0, 0.3422, 0.516], ["Pb", "4c", 0, 0.5536, 0.25]]}}, "values": {"formation_energy_eV_per_atom": -0.459, "energy_above_hull_meV_per_atom": 6, "band_gap_eV": 0.0, "states_at_fermi_level_per_eV_per_atom": 0.41, "unenhanced_sommerfeld_coefficient_mJ_per_K2_per_mol_of_atoms": 0.96, "density_g_per_cm3": 7.97, "volume_Å3_per_atom": 21.26, "magnetic_order_without_4f_moments": "none", "formation_energy_with_spin_orbit_eV_per_atom": -0.46, "band_gap_with_spin_orbit_eV": 0.0, "states_at_fermi_level_with_spin_orbit_per_eV_per_atom": 0.42, "dimensions_of_bonding": 3, "is_polar": false, "nearest_neighbours_Å": {"Zn–Zn": 2.54, "Zn–Pb": 2.72, "Pr–Zn": 3.12}, "neighbours": {"Pr1": "10 Zn (2 at 3.25, 4 at 3.47 and 4 at 3.67 Å) and 4 Pb at 3.32 Å", "Pr2": "13 Zn at 3.12 to 3.30 Å and 2 Pb at 3.37 Å", "Zn1": "6 Zn (2 at 2.54 and 4 at 2.88 Å), 1 Pb at 2.72 Å and 5 Pr (1 at 3.12 and 4 at 3.67 Å)", "Zn2": "6 Zn at 2.54 to 2.88 Å and 4 Pr (2 at 3.16, 1 at 3.25 and 1 at 3.30 Å)", "Zn3": "4 Zn (3 at 2.54 and 1 at 2.75 Å), 1 Pb at 2.78 Å and 5 Pr (2 at 3.20, 1 at 3.30 and 2 at 3.47 Å)", "Pb": "3 Zn (1 at 2.72 and 2 at 2.78 Å) and 6 Pr (4 at 3.32 and 2 at 3.37 Å)"}, "lowest_mixture_of_other_formulas": [{"formula": "PrZn4", "space_group": "Cmcm", "share_of_atoms": 0.625, "formation_energy_eV_per_atom": -0.371, "structure_is_by_analogy": true}, {"formula": "PrZnPb", "space_group": "P6_3/mmc", "share_of_atoms": 0.375, "formation_energy_eV_per_atom": -0.62, "structure_is_by_analogy": true}], "energy_above_that_mixture_meV_per_atom": 6}, "measured": ["Measured at 200 K: a = 4.464 Å, b = 16.632 Å and c = 9.124 Å (Suen and Bobev, Inorganic Chemistry, 2013; COD 4335668). The relaxed volume is 0.4% larger. In the measured cell, the relaxed fractional coordinates put every atom within 0.04 Å of its measured place.", "Measured: volume 21.17 Å³/atom (200 K, diffraction)."], "notes_on_the_results": {"notes": ["The relaxed crystal is itself among the listed phases, one from the Materials Project, and the Materials Project or the COD lists a sample in its space group.", "No lower state came from starting with parallel or opposed spins."]}, "run_times": {"relaxation_and_ground_state": ["The learned potential PET-OMat, first guess at the structure, which DFT may not use (16 atoms): 14 s on 4 vCPUs (AMD EPYC).", "Our DFT code, r²SCAN single point, 3 runs (16 atoms): from 19 s (120 k-points, light settings) to 29 s (45 k-points, spin-polarised) on 4 vCPUs (AMD EPYC), summing to 67 s.", "Our DFT code, r²SCAN single point, 9 runs: from 12 s (16 atoms, 120 k-points, spin-polarised, light settings) to 31 s (32 atoms, 72 k-points, spin-polarised, light settings) on 16 vCPUs (AMD EPYC), summing to 3.0 min.", "Our DFT code, r²SCAN relaxation (16 atoms, 108 k-points, 5 steps): 17 s on 16 vCPUs (AMD EPYC).", "Our DFT code, r²SCAN single point with band energies (16 atoms, 144 k-points, bands at 142 k-points): 39 s on 16 vCPUs (AMD EPYC)."]}}